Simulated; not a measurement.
{"formula": "MnB2", "space_group": "P6/mmm", "property": "Raman spectrum", "method": {"name": "harmonic modes at Γ, from force constants by displacements in r²SCAN", "program": "The DFT code, with our own scripts for the modes and their symmetries", "known_error": "In our tests on 8 metals, half of 23 measured Raman lines were met within 2.1%, but three were 13 to 15% off."}, "notes": ["The lines' areas aren't calculated.", "Scattering by magnons is left out.", "The k-points can move a metal's low modes far: in our tests a denser mesh raised one by half in one metal, and made a large imaginary one real in another.", "The remaining notes are on the crystal's structure and ground state.", "r²SCAN can give a metal moments that are too large, or that the real one lacks, and can choose the wrong order."], "caution": "Some of these results are doubtful; see the notes after them.", "structure": {"cell": {"a": 3.005, "c": 3.02}, "sites": [["Mn", "1a", 0, 0, 0], ["B", "2d", "1/3", "2/3", 0.5]], "relaxed_in": "r²SCAN", "starting_structure": "a measured one from the Crystallography Open Database"}, "values": {"lines_allowed_by_symmetry": 1, "strongest_line_cm-1": 876, "strongest_line_percent_of_area": null, "strongest_line_efficiency_1e-9_per_cm_per_sr": null, "total_efficiency_1e-9_per_cm_per_sr": null, "lines": [{"frequency_cm-1": 876, "symmetry": "E2g", "kinetic_energy_and_motion": "B 100%; stretches B–B"}], "optical_modes_by_where_symmetry_allows_them": {"Raman": "E2g", "infrared": "A2u + E1u", "neither Raman nor infrared": "B1g"}}, "ground_state": {"method": "r²SCAN", "program": "dft", "energy_above_hull_meV_per_atom": 3, "magnetic_order": "antiferromagnetic"}, "notes_on_the_results": {"notes": ["In r²SCAN the crystal has no gap, so any laser would be in resonance.", "A separate calculation of its harmonic spectrum, by frozen waves, found no imaginary mode at its own wavevectors."]}, "run_times": {"this_property": ["r²SCAN finite-difference Γ-point phonons with their ground state (6 atoms, 2,048 k-points, spin-polarised): 75 s on 16 vCPUs (AMD EPYC)."]}}